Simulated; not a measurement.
{"formula": "MgTiN2", "space_group": "I4_1/amd", "property": "band gap", "method": {"name": "HSE06, without phonons or spin–orbit coupling, but for the values that name the coupling", "program": "dft"}, "notes": ["The change that spin–orbit coupling makes to the gap is from HSE06 made self-consistent with it."], "structure": {"origin_choice": 2, "cell": {"a": 4.238, "c": 8.628}, "sites": [["Mg", "4a", 0, 0.75, 0.125], ["Ti", "4b", 0, 0.25, 0.375], ["N", "8e", 0, 0.25, 0.1373]], "relaxed_in": "r²SCAN", "starting_structure": "a calculated one from the Alexandria database"}, "values": {"band_gap_eV": 0.75, "gap_type": "direct", "valence_top_at": "Γ", "conduction_bottom_at": "Γ", "least_direct_gap_eV": 0.75, "band_gap_with_spin_orbit_eV": 0.74, "least_direct_gap_with_spin_orbit_eV": 0.74}, "ground_state": {"method": "r²SCAN", "program": "dft", "energy_above_hull_meV_per_atom": 38, "band_gap_eV": 0.12, "magnetic_order": "none"}, "notes_on_the_results": {"notes": ["The remaining notes are on the crystal's structure and ground state.", "The crystal lies 38 meV per atom above another structure of this formula, one from the Materials Project in space group R-3m."], "on_the_method": {"known_error": "In our tests on 27 semiconductors to which it gave under 1 eV, HSE06 missed the measured gap by 0.2 eV on average."}}, "run_times": {"this_property": ["HSE06 single point (8 atoms, 245 k-points): 9 s on 16 vCPUs (AMD EPYC).", "HSE06 single point (8 atoms, 245 k-points): 17 s on 16 vCPUs (AMD EPYC).", "HSE06 single point with band energies (8 atoms, 245 k-points, bands at 3 k-points): 14 s on 16 vCPUs (AMD EPYC).", "r²SCAN+SOC single point with band energies (8 atoms, 147 k-points, with a search for the band edges over many further k-points): 10 s on 16 vCPUs (AMD EPYC).", "HSE06+SOC single point (8 atoms, 245 k-points): 64 s on 16 vCPUs (AMD EPYC).", "HSE06+SOC single point with band energies (8 atoms, 245 k-points, bands at 3 k-points): 2.0 min on 16 vCPUs (AMD EPYC).", "Together these used 63 vCPU-minutes."]}}